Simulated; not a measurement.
{"formula": "HfTiPt2", "space_group": "Amm2", "property": "optical response and colour of a metal", "method": {"name": "r²SCAN", "program": "dft", "known_error": "In our tests on 21 metals, its reflectance near 633 nm missed the measured one by 4 percentage points in the median, but by 19 to 28 in copper, TiN and AuAl₂, and in an earlier test by 38 in VN."}, "notes": ["The spectrum is that of independent particles, without local fields or spin–orbit coupling. The free electrons' damping isn't calculated, but taken as 0.1 eV. The transitions between bands are smeared by 0.1 eV, and their lifetimes, which would smooth peaks and dips, are left out.", "A reflectance is a flat surface's at normal incidence, and the colour is that of its mirror reflection in daylight. They and ε are means over polarisations. The film is free-standing and has that mean ε, and the sunlight is AM1.5G. The sphere is far smaller than the wavelength, and a value for a range is a mean over photon energy.", "The lowest plasmon is taken as the first energy at which ε₁ rises through zero with an ε₂ under 2, or under 5 if that zero is sharp. The strongest peak of energy loss can lie far higher. Over 8 eV ε₁ often grazes zero, so the plasmon can be many eV wide, and another zero could have counted. Its energy hasn't been tested against measurement."], "structure": {"cell": {"a": 4.234, "b": 3.267, "c": 10.133}, "sites": [["Hf", "2a", 0, 0, 0], ["Ti", "2b", 0.5, 0, 0.2866], ["Pt", "2a", 0, 0, 0.7372], ["Pt", "2b", 0.5, 0, 0.5522]], "relaxed_in": "r²SCAN", "starting_structure": "a calculated one from the Open Quantum Materials Database"}, "values": {"unscreened_plasma_energy_of_free_electrons_eV": 3.5, "least_unscreened_plasma_energy_over_polarisations_eV": 2.71, "polarisation_of_plasmon_and_onset": "along b", "lowest_plasmon_eV": 13.14, "interband_onset_eV": null, "reflectance_percent": {"450 nm": 50, "550 nm": 53, "633 nm": 57, "650 nm": 57}, "permittivity_at_633_nm": {"ε1": -1.4, "ε2": 22}, "interband_ε2": {"0.5 eV": 61, "0.75 eV": 55, "1 eV": 43, "1.25 eV": 33, "1.5 eV": 27, "2 eV": 21, "3 eV": 11, "5 eV": 11}, "plasmonic_quality_−ε1/ε2_at_633_nm": 0.06, "colour_CIELAB": {"L*": 78, "a*": 1, "b*": 4, "C*": 5}, "sunlight_absorbed_by_an_opaque_piece_percent": 43, "daylight_through_a_10_nm_film_percent": 24, "width_of_hyperbolic_range_eV": 0.0, "absorption_of_a_small_sphere_in_water_um2_per_um3": {"400 to 700 nm": 15, "700 to 1350 nm": 4.6}, "mean_interband_ε2_from_800_to_2500_nm": 43}, "ground_state": {"method": "r²SCAN", "program": "dft", "energy_above_hull_meV_per_atom": 34, "magnetic_order": "none"}, "notes_on_the_results": {"notes": ["The free electrons' plasma energy is 3.50 eV (3.1 along a, 4.4 along b and 2.7 along c). The plasmon is given for light polarised along b, where the crystal conducts best. That polarisation's ε₁ first rises through zero at 3.42 eV, but with an ε₂ of 8.9 that is too damped to count as a plasmon. The lowest zero that is sharp, or has little loss, is the plasmon at 13.14 eV.", "Up to 8 eV, the mean ε₂ of the transitions between bands has a local peak of 15 at 4.2 eV. For light polarised along b, the ε₂ of the transitions between bands is already over 1 at 0.3 eV, the lowest energy that is looked at, so no onset is given. A clear window, in which it stays under 1 just above the plasmon, is looked for only where the plasmon lies under 5 eV.", "At 633 nm, by axis, ε is 2.4 + 25i along a, −12 + 23i along b and 5.9 + 18i along c. Depending on the polarisation, it reflects 56% along a, 68% along b and 47% along c, a contrast of 20 points by the unrounded values.", "The absorption of a small sphere of it in water has no strong, clear peak between 0.5 and 5 eV, but rises to 48 μm² per μm³ by 5 eV. The sphere's plasmon needs ε₁ near −3.5 and a small ε₂.", "From 0.3 eV, the lowest energy that is looked at, to 3.42 eV, ε₁ is negative for one polarisation and positive for another, and that is the widest of several such stretches. But to count as hyperbolic it has to be larger in size than ε₂ in both, and no such range is 0.05 eV wide. Within that stretch it comes nearest at 2.90 eV, where ε is 1.8 + 14i along a, −3.7 + 11i along b and 3.7 + 11i along c."]}, "run_times": {"this_property": ["r²SCAN single point with independent-particle optics (4 atoms, 864 k-points, 432-point k-mesh for the optics, 80 bands, k·p interpolation between the k-points): 60 s on 4 vCPUs (AMD EPYC)."]}}